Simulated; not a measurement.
{"formula": "CsCeTe2", "space_group": "R-3m", "property": "magnetic ordering temperature, exchange couplings and magnons", "method": {"name": "r²SCAN linear response, with a classical Monte Carlo", "program": "The DFT code and UppASD 6.0.2", "known_error": "Our tests had too few crystals with such spins to give its error."}, "notes": ["These values belong to the calculated collinear order, which may well not be the real one, and another order would have others.", "The spins are turned slightly, with all the electrons free to relax, and the energy is mapped on E = −Σ J e·e over pairs of unit vectors, so a positive J favours parallel spins.", "The response is on a k-mesh of 72 points, with 92 empty bands and a smearing of 0.05 eV.", "The Curie–Weiss temperature is much rougher than an ordering temperature, and can have the wrong sign where couplings compete.", "With the same couplings, quantum spins S would have mean-field and Curie–Weiss temperatures (S + 1)/S times as large as these classical ones.", "The remaining notes are on the crystal's structure and ground state.", "Two compounds that might be among its lowest competing phases, Cs₃Ce₁₁Te₁₈ (structure by analogy, space group C2/m, with 32 atoms in its primitive cell) and CsCe₃Te₅ (structure by analogy, space group Pnma, with 36 atoms in its primitive cell), went uncalculated, so the energy above the hull may be too low.", "r²SCAN leaves the 4f electron of trivalent Ce at the Fermi level, which can make an insulator a metal. A partly filled 4f shell has several states in r²SCAN, and a calculation can end in one that is up to 0.1 eV per atom above the lowest.", "r²SCAN+rVV10 can choose the wrong magnetic order, or give one to a crystal that really has none."], "caution": "Some of these results are doubtful; see the notes after them.", "values": {"neel_temperature_K": null}, "structure": {"cell": {"a": 4.689, "c": 26.539}, "sites": [["Cs", "3a", 0, 0, 0], ["Ce", "3b", 0, 0, 0.5], ["Te", "6c", 0, 0, 0.2323]], "relaxed_in": "r²SCAN+rVV10", "starting_structure": "a calculated one from the Alexandria database"}, "ground_state": {"method": "r²SCAN+rVV10", "program": "dft", "energy_above_hull_meV_per_atom": 0, "magnetic_order": "antiferromagnetic"}, "notes_on_the_results": {"notes": ["Because of the f moments of Ce, none of the figures below is given as a value.", "In this calculation it is an insulator. Its spins are Ce 1.01 μB, with what they induce around them. Spin–orbit coupling is left out, and the functional describes the f moments of Ce badly, so what follows may be far from the truth.", "The chief couplings in meV, each with the first atom's number of such neighbours and how their spins lie: Ce–Ce −0.27 (6 at 4.69 Å, 67% opposed), +0.01 (6 at 8.12 Å, 67% opposed), −0.03 (6 at 9.38 Å, parallel).", "All of one atom's couplings add up to: Ce +0.40 meV. In such a sum each counts as positive where it favours this order. The model fades them out between 7 and 14 Å, and each sum is of the faded ones, though the chief couplings are given whole. Pairs that the crystal's symmetry relates have different couplings in this order, which no Heisenberg model on a rigid lattice would give. The couplings are therefore averaged, and then add up to: Ce +0.37 meV. In the model, parallel spins lie 1.0 meV per spin above this order, with the structure held.", "Cooled in UppASD, the model ends in a spiral or canted state, 0.29 meV per spin below this order. That gain is 60.9% of the cooled state's energy. In that state the Ce–Ce pairs at 4.69 Å that are parallel in this order have a mean cosine of −0.50, and the Ce–Ce pairs at 4.69 Å that are opposed in this order have a mean cosine of −0.50. That is for the averaged couplings. With those that were calculated, a small turn lowers this order's energy markedly, so a canted state or another order may lie lower.", "In a classical Monte Carlo (UppASD) the cooled state orders at 1.4 K, against 3.7 K in mean field. That state isn't the collinear order that was calculated. Couplings from small turns may not hold so far from the calculated order, so they suggest only that turning some spins would lower it. In one direction its order has next to no stiffness, since its layers or chains are hardly coupled or since couplings cancel, and a lone layer or chain of such spins never quite orders. So the Monte Carlo's figure is only an estimate: the temperature at which the order spreads across the finite sample that was simulated, or across one of its layers. Whether and where the real crystal orders would depend on its anisotropy and on quantum fluctuations, which are left out. The Curie–Weiss temperature is −6.5 K for these classical spins.", "In our tests this response put near neighbours' couplings up to about 4 meV too far in favour of the order that it started from. With couplings as weak as these, that can decide whether the order is stable, and raise its temperature and its magnons' energies and speeds.", "The remaining notes are on the crystal's structure and ground state.", "Beside the open 4f shell of trivalent Ce, the gap in r²SCAN+rVV10 usually opens at the 4f levels, and one of this size was typically a third of HSE06's in our tests."]}, "run_times": {"this_property": ["r²SCAN single point (8 atoms, 48 k-points, spin-polarised, light settings): 47 s on 4 vCPUs (Intel Xeon).", "r²SCAN single point with exchange couplings (8 atoms, 72 k-points, spin-polarised): 5.9 min on 32 vCPUs (Intel Xeon).", "UppASD, classical Heisenberg Monte Carlo temperature scan with the model's ground state (2 spins and 72 couplings per cell, supercells of some thousands of spins): 37 s on 16 vCPUs (AMD EPYC).", "Together these used 3.4 vCPU-hours."]}}